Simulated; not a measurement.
{"formula": "BaGeP2", "space_group": "C2/c", "property": "band gap under pressure", "method": {"name": "r²SCAN+rVV10, from cells of slightly less and more volume with the shape and atoms relaxed, at 0 K", "program": "dft", "known_error": "In our tests of r²SCAN on nine mostly stiff crystals without moments, the gap's dE/d ln V was on average 1.0 eV from the measured one and its dE/dP 7 meV per GPa, though a soft crystal's error per GPa can be many times that."}, "caution": "The crystal's structure or ground state is in some doubt; see the notes after the results.", "structure": {"cell": {"a": 10.617, "b": 10.615, "c": 14.821, "beta": 100.19}, "sites": [["Ba", "8f", 0.0357, 0.1866, 0.3958], ["Ba", "8f", 0.2162, 0.4366, 0.1128], ["Ge", "8f", 0.1032, 0.1885, 0.6644], ["Ge", "8f", 0.1455, 0.4375, 0.8343], ["P", "4e", 0, 0.4253, 0.25], ["P", "4e", 0, 0.948, 0.25], ["P", "8f", 0.0458, 0.3138, 0.9317], ["P", "8f", 0.2056, 0.0619, 0.5693], ["P", "8f", 0.2389, 0.187, 0.2506]], "relaxed_in": "r²SCAN+rVV10", "starting_structure": "a calculated one from the Alexandria database"}, "values": {"gap_slope_with_pressure_meV_per_GPa": -22.7, "gap_slope_with_log_volume_eV": 1.25, "least_direct_gap_slope_with_log_volume_eV": 1.14, "hydrostatic_bulk_modulus_GPa": 54.9}, "ground_state": {"method": "r²SCAN+rVV10", "program": "dft", "energy_above_hull_meV_per_atom": 25, "band_gap_eV": 1.01, "magnetic_order": "none"}, "notes_on_the_results": {"notes": ["With 2% less and more volume (steps of 0.02 in ln V), and the shape and atoms relaxed, the pressure changes by +1.14 and −1.05 GPa, which is a bulk modulus of 54.9 GPa. Each 1% of volume changes a by 0.38%, b by 0.38% and c by 0.24%, and the angles too.", "The r²SCAN+rVV10 gap changes by −28 meV when squeezed and by +22 meV when stretched, so dE/d ln V is 1.25 eV and dE/dP is −22.7 meV per GPa.", "The least direct gap changes by −26 meV when squeezed and by +20 meV when stretched, so its dE/d ln V is 1.14 eV and its dE/dP is −20.7 meV per GPa.", "The remaining notes are on the crystal's structure and ground state.", "At its size, the gap in r²SCAN+rVV10 is typically 20 to 40% too narrow, by our tests, and can be under half the real one."]}, "run_times": {"this_property": ["r²SCAN+rVV10 relaxation in a fixed cell, 7 runs (32 atoms, 48 k-points): from 33 s (1 step) to 2.2 min (5 steps) on 16 vCPUs, summing to 8.2 min.", "r²SCAN+rVV10 single point with band energies, 3 runs (32 atoms, bands at 33 k-points): from 28 s to 53 s (both of those: 16 k-points) on 16 vCPUs (Intel Xeon), summing to 2.0 min.", "Together these used 2.7 vCPU-hours."]}}